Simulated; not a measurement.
{"fragment": "SiCl2OC(CH3)(CHC(CH3)(O))", "formula": "SiC5H7O2Cl2", "face": "CoSi₂(110)", "about": "Part of a network of reactions for the thermal atomic layer deposition of CoSi2 on itself. The slab was cut from the crystal at rev-vdW-DF2's lattice (a = 5.349 Å), and is 7.6 Å thick, with its lowest 60% of atoms held and Co and Si outermost. In rev-vdW-DF2 its surface energy is 16% above that of the lowest face that was tried, (111), at chemical potentials midway between those of the film's equilibria with its two neighbouring solids. In rev-vdW-DF2's tests of this slab with Cl, CO and an adatom, a finer k-mesh than the energies' moved an energy of adsorption by up to 0.03 eV (1.8%), a wider cell (where the site was the same) by 0.02 eV (1.3%), and more held layers by 0.03 eV (1.8%), where the percentages are of those energies' mean size.", "method": "Plane-wave PAW DFT. rev-vdW-DF2 made the structures and vibrations, from starts that learned potentials proposed, and r²SCAN+rVV10, optB88-vdW and RPBE are single points on those structures. optB88-vdW is close kin to rev-vdW-DF2, so their agreement shows little, and RPBE has no dispersion, so it binds large fragments too weakly. A star marks what is adsorbed. Each fragment is alone in its cell on a clean face, where a film that grows is crowded and rough. Energies are electronic, with no zero-point energy unless they say so. The slab is Co40Si80, with its lowest 72 atoms held, in a cell of 1.62 nm² by 25 Å, with a dipole correction. Its k-mesh is 2×2 shifted for structures and 2×2 shifted for energies, which are extrapolated from a Gaussian smearing of 0.2 eV. Each energy had a search for lower electronic states. rev-vdW-DF2's also tested for a magnet, and the other methods have spin only where it found one. Free molecules and solids were relaxed in rev-vdW-DF2 too, in cells and meshes of their own, and each method has one cutoff for them and the slab. Atoms count as bonded within 1.22 times the sum of their covalent radii plus 0.1 Å, and hollows of different stacking aren't told apart. Wavenumbers are with the slab held still, so by the reduced mass the stretch of a bond to one of its atoms is too low, by up to about half where that atom is much the lighter.", "search": "The learned potential PET-MAD relaxed 112 starts, which were made by docking it at random sites. It then tried 96 changes to the lowest. Another learned potential relaxed 144 more starts. DFT relaxed 4 of the proposed structures.", "known_errors": ["Against 9 binding energies of H, O and small molecules on Ru, Rh and Ir, derived from measurements, the mean absolute error was 0.33 eV (29% of the mean size) in rev-vdW-DF2, 0.49 (43%) in r²SCAN+rVV10, 0.33 (29%) in optB88-vdW and 0.29 (25%) in RPBE. In rev-vdW-DF2, all of them were too strong. RPBE's error is mostly that of NH₃ and two alkanes, which it binds too weakly or not at all. In rev-vdW-DF2, 7 differences between them of over 0.2 eV (0.61 on average) were 25% off, and 100% had the right sign. So rev-vdW-DF2 missed our pass mark (0.2 eV and 25%, with differences under 50% off and 85% right in sign). Trends between faces are barely tested. No measured case had a halogen, a precursor or a large ligand, or was on Mo or a compound.", "A random 75 early fragments were searched again, about three times as hard and from another seed. In rev-vdW-DF2 that found a state over 0.1 eV lower (3% of a mean formation energy) in 6 of them, by at most 0.8 eV. The larger ones among them had had about 50 to 65 starts on PET-MAD, where later ones have 112."], "first_starts_that_became_something_else_on_PET-MAD": {"SiClOC(CH3)(CHC(CH3)(O))* + Cl*": 11, "cyclo[C(CH3)CHC(CH3)OSiClO]* + Cl*": 4, "cyclo[C(CH3)(O)CHC(CH3)OSiCl]* + Cl*": 2, "cyclo[C(CH3)CHC(CH3)OSiCl2O]*": 1, "others": 2}, "formation_energy_eV": {"reaction": "5 CH4(g) + 2 H2O(g) + SiH4(g) + 2 HCl(g) → SiCl2OC(CH3)(CHC(CH3)(O))* + 11.5 H2(g)", "rev-vdW-DF2": 0.92, "r²SCAN+rVV10": 1.18, "optB88-vdW": 0.73, "RPBE": 4.26, "range": "3.53 eV, 199% of their mean size (0.45 eV without RPBE)", "signs": "agree"}, "in_rev-vdW-DF2": {"bonded": "C to 1 Co (×2); O to 1 Si (×2); C to 1 Si; Si to 1 Co and 1 Si", "bonds_to_the_slab_Å": {"C5–Co(s)": [2.11], "O6–Si(s)": [1.72], "C7–Co(s)": [2.11], "C9–Si(s)": [1.94], "O14–Si(s)": [1.9], "Si15–Co(s)": [2.23], "Si15–Si(s)": [2.72]}, "own_bonds_Å": {"C1–C5": 1.5, "C5–O6": 1.41, "C5–C7": 1.43, "C7–C9": 1.51, "C9–C10": 1.51, "C9–O14": 1.5, "O14–Si15": 1.8, "Si15–Cl16": 2.1, "Si15–Cl17": 2.1}, "bader_charge_e": -1.88, "bader_charges_e": {"C1": 0.04, "C5": 0.38, "O6": -1.29, "C7": -0.14, "C9": -0.18, "C10": 0.03, "O14": -1.4, "Si15": 1.97, "Cl16": -0.74, "Cl17": -0.74}, "work_function_eV": {"clean": 5.1, "with_it": 4.98}, "d_band_centre_of_the_bonded_atoms_when_clean_eV": -1.15, "largest_move_of_a_slab_atom_Å": 0.31, "poses_and_their_eV_above_it_on_the_structures_mesh": [["C to 1 Co (×2); O to 1 Si (×2); C to 1 Si; Si to 1 Co and 1 Si", 0.0], ["C to 1 Co (×2); O to 1 Si; Si to 1 Co", 0.08], ["C to 1 Co (×2); O to 1 Si (×2); C to 1 Si; Si to 1 Co and 1 Si", 0.19], ["C to 1 Co (×2); O to 1 Si; C to 1 Si; Si to 1 Co and 1 Si; Cl to 1 Co", 0.33]], "structure_Å": "C1 0.00 0.00 2.98; H2 0.36 0.39 3.95; H3 0.71 -0.76 2.64; H4 -0.98 -0.46 3.14; C5 -0.07 1.15 2.01; O6 1.22 1.64 1.72; C7 -1.24 1.96 1.95; H8 -2.09 1.56 2.52; C9 -1.26 3.45 1.70; C10 -0.59 4.29 2.76; H11 0.46 3.98 2.87; H12 -0.61 5.36 2.49; H13 -1.10 4.16 3.73; O14 -2.66 3.95 1.49; Si15 -4.36 3.93 2.08; Cl16 -4.50 2.25 3.33; Cl17 -4.35 5.48 3.49; Co(s) -0.98 0.95 0.12; Si(s) 1.28 1.94 0.03; Si(s) -0.64 3.42 -0.14; Si(s) -3.04 4.99 -0.05; Co(s) -5.24 4.24 0.06"}, "run_times": ["a search for a fragment's poses with the learned potential PET-MAD (137 atoms): 2,009 s on 16 vCPUs (AMD EPYC).", "relaxations with a learned potential, and not DFT (137 atoms): 37 s on one shared H100.", "rev-vdW-DF2 relaxation of a slab, 5 runs (120 to 137 atoms): 55 to 339 s each on 16 vCPUs (AMD EPYC, Intel Xeon).", "rev-vdW-DF2 single point on a slab, with a search for lower electronic states, 4 runs (120 to 137 atoms): 35 to 497 s each on 16 vCPUs (AMD EPYC).", "r²SCAN+rVV10 single point on a slab, with a search for lower electronic states, 2 runs (120 to 137 atoms): 339 to 351 s each on 16 vCPUs (Intel Xeon).", "optB88-vdW single point on a slab, with a search for lower electronic states, 2 runs (120 to 137 atoms): 44 to 68 s each on 16 vCPUs (AMD EPYC).", "RPBE single point on a slab, with a search for lower electronic states, 2 runs (120 to 137 atoms): 92 to 133 s each on 16 vCPUs (Intel Xeon).", "rev-vdW-DF2 force constants of an adsorbate by finite differences in the DFT code, 3 runs (137 atoms): 715 to 1,735 s each on 16 vCPUs (AMD EPYC, Intel Xeon)."]}